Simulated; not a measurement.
{"formula": "AgAlF5", "space_group": "Immm", "property": "altermagnetism and spin splitting", "method": {"name": "r²SCAN", "program": "dft", "known_error": "Its classing of a given order agreed with a second analysis for all 137 antiferromagnets in our tests, so it is as sure as the calculated order and structure."}, "notes": ["These values belong to the calculated collinear order, which may well not be the real one, and another order would have others.", "The remaining notes are on the crystal's structure and ground state.", "r²SCAN can choose the wrong magnetic order, or give one to a crystal that really has none."], "caution": "The crystal's structure or ground state is in some doubt; see the notes after the results.", "structure": {"cell": {"a": 3.649, "b": 6.439, "c": 7.669}, "sites": [["Ag", "2a", 0, 0, 0], ["Al", "2c", 0.5, 0.5, 0], ["F", "2d", 0.5, 0, 0.5], ["F", "4h", 0, 0.279, 0.5], ["F", "4i", 0, 0, 0.2656]], "relaxed_in": "r²SCAN", "starting_structure": "a calculated one from the Alexandria database"}, "values": {"is_altermagnet": false, "largest_spin_moment_within_a_sphere_μB": 0.61}, "ground_state": {"method": "r²SCAN", "program": "dft", "energy_above_hull_meV_per_atom": 61, "magnetic_order": "antiferromagnetic"}, "notes_on_the_results": {"notes": ["In the calculated order, spins are opposed in all of the Ag–Ag pairs at 3.65 Å. The real crystal's pattern can be another.", "It isn't an altermagnet, since a translation takes one spin's atoms to the other's, which makes the two spins' bands the same at every k-point. None of the orders that were searched is one.", "The remaining notes are on the crystal's structure and ground state.", "Without a U, the gap in r²SCAN of a compound with moments on an open d shell can be several times too narrow."]}}